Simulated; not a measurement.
{"formula": "HfRu4Zn2Ge", "space_group": "P4/mmm", "property": "electric field gradients and quadrupole couplings", "method": {"name": "r²SCAN", "program": "dft", "known_error": "In our tests on 74 crystals, none a known magnet or with a U, 83 quadrupole couplings lay typically 10% from the measured ones, but small ones can be far off, and in four salts with nearly degenerate d orbitals Fe's Mössbauer splittings were mostly 1.6 to 3 times too large."}, "notes": ["The gradients are for atoms at rest. Vzz is the tensor's principal value of largest size. A coupling is the size of eQVzz/h, for the isotope's tabulated quadrupole moment Q (Stone, IAEA, INDC(NDS)-0833, 2021). A site's number counts its element's sites in the structure's order.", "Spin–orbit coupling is left out, which can move the gradients at and beside Hf. In our tests it moved some heavy elements' by next to nothing, and Bi's in Bi₂Se₃ by over half.", "The gradients are those of the magnetic state, whose order, uneven filling of the orbitals or slight distortion can give a site a gradient or an asymmetry that the structure's symmetry forbids. Where it makes a site's atoms differ, the largest is given. An NQR line leaves out the hyperfine field of that order, which would split it."], "caution": "Some of these results are doubtful; see the notes after them.", "structure": {"cell": {"a": 4.309, "c": 6.139}, "sites": [["Hf", "1a", 0, 0, 0], ["Ru", "4i", 0, 0.5, 0.2689], ["Zn", "1b", 0, 0, 0.5], ["Zn", "1c", 0.5, 0.5, 0], ["Ge", "1d", 0.5, 0.5, 0.5]], "relaxed_in": "r²SCAN", "starting_structure": "a calculated one from the Open Quantum Materials Database"}, "values": {"sites": {"Hf": {"Vzz_1e21_V_per_m2": -0.19, "asymmetry": 0.0, "isotope": "177Hf", "quadrupole_coupling_size_MHz": 15.6, "highest_NQR_line_MHz": 3.35}, "Ru": {"Vzz_1e21_V_per_m2": -2.09, "asymmetry": 0.42, "isotope": "101Ru", "quadrupole_coupling_size_MHz": 23.2, "highest_NQR_line_MHz": 6.74}, "Zn1": {"Vzz_1e21_V_per_m2": -1.04, "asymmetry": 0.0, "Vzz_axis": "along c", "isotope": "67Zn", "quadrupole_coupling_size_MHz": 3.07, "highest_NQR_line_MHz": 0.921}, "Zn2": {"Vzz_1e21_V_per_m2": 2.58, "asymmetry": 0.0, "Vzz_axis": "along c", "isotope": "67Zn", "quadrupole_coupling_size_MHz": 7.62, "highest_NQR_line_MHz": 2.29}, "Ge": {"Vzz_1e21_V_per_m2": 1.84, "asymmetry": 0.0, "isotope": "73Ge", "quadrupole_coupling_size_MHz": 8.73, "highest_NQR_line_MHz": 1.46}}}, "ground_state": {"method": "r²SCAN", "program": "dft", "energy_above_hull_meV_per_atom": 89, "magnetic_order": "ferromagnetic", "kind_of_order_is_decided_in_this_method": false}, "notes_on_the_results": {"notes": ["At Hf, Ru and Ge, a coarser mesh of k-points may change the gradient by up to a quarter, or by 0.04 × 10²¹ V/m² where it is small.", "The remaining notes are on the crystal's structure and ground state.", "The magnetic order is undecided, since the lowest states are too close to rank with confidence. DFT often gives a metal weak moments that the real one lacks, so this one's may not be real."]}, "run_times": {"this_property": ["r²SCAN single point with electric field gradients, 2 runs (8 atoms, spin-polarised): 45 s (1,694 k-points) and 60 s (3,528 k-points) on 16 vCPUs (Intel Xeon)."]}}